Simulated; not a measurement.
{"subject": "Diffusion of one In adatom on bare NiAl(110)", "series": ["Adatoms on bare NiAl(110), in which the adatom changes", "In adatoms on bare faces of compounds and semiconductors, in which the substrate changes"], "substrate": "The cell has Al₃₂Ni₃₂ and one adatom, in 11.43 × 9.90 Å at 125°, and is 21.6 Å high. The slab was cut from the bulk crystal, with 4 atomic layers. The lowest 2 are held at the bulk's places. Its lattice constants are r²SCAN+rVV10's. The clean slab was relaxed in each semilocal method, also from one random shake, which found nothing lower by over 0.02 eV.", "method": {"r²SCAN+rVV10": "Plane-wave PAW in the DFT code, with a cutoff of 510 eV (the middle of a smooth one), 3 × 3 k-points centred on Γ, Gaussian smearing of 0.15 eV extrapolated to zero, and a dipole correction. Sites and saddles were run without spin, unless a test of each found a lower magnetic state. Each site and saddle is converged to 0.03 eV/Å on DFT's own forces, and each saddle's DFT curvature along its path is negative or nearly zero, unless a doubt says otherwise. Forces had an SCF tolerance of 1e-6 eV an atom, which is looser than the default. Each energy had the default, and the program's search for lower electronic states.", "rev-vdW-DF2": "Converged in the same way in the same cell, with a cutoff of 420 eV. Its points began at r²SCAN+rVV10's, and it had no search of its own for other sites or paths.", "RPBE": "Converged in the same way in the same cell, with a cutoff of 420 eV. r²SCAN+rVV10's points didn't give its barriers, so it had a search of its own, from those paths.", "search": "The learned potential PET-OMat-S v1.0.0, corrected to this case's 14 r²SCAN+rVV10 points, proposed the structures. From 5 unlike places it found 2 sites and traced 4 paths between sites. Exchange with the surface's atoms isn't covered. Every energy here is DFT's, but which sites a saddle joins, and the stability of each point in other directions, rest on that corrected potential.", "left_out": "The energies have no zero-point or thermal part, and no spin–orbit coupling. The cell is neutral, and the surface has no defects but those named."}, "known_errors": ["Against 87 measured barriers on flat faces, mostly of metals, r²SCAN+rVV10's median error is 26% (0.08 eV), more often too high than too low, which misses our mark of 20%. Between cases that share an adatom or a substrate and differ by over 0.1 eV, it has the right order in 169 of 186 pairs, with a mean error of 47% of the mean difference. The measurements have errors too, and those of different laboratories sometimes differ severalfold. Only 9 of them aren't on metals (Ge(001), Si(001), TiO2(110), graphene), and there the median error is 31% (0.09 eV), or 26% in PBEsol.", "Against 26 measured adsorption energies of metal atoms, nearly all on metals, r²SCAN+rVV10's median error is 26% (0.53 eV; always guessing the measured median gives 15%), and it binds too strongly in 21. That misses our mark of 10%.", "A harder search from other starts, begun on another potential, was made for 19 random cases of this sort (4 slower ones, on the less symmetric faces above all, had not ended, and may do worse). It changed 1 of 18 barriers by over 0.03 eV (+0.12 eV), and 3 more had a value in only one of the searches. Rearranged structures are only met by chance, and it met one over 0.1 eV below the usual search's lowest in 4 of those cases. In one its lowest site was 0.1 eV (3%) lower.", "Thicker or wider slabs of this sort weren't tried with an adatom."], "meanings": "An adsorption energy is from the clean slab and the free atom, and is negative where the atom binds. A barrier for hopping is the highest saddle on the lowest route that was found from the adatom's lowest site to a copy of it, less that site's energy. A structure counts as rearranged, and not as a site, if an atom of the slab has left its place, or if the adatom lies over 2 Å below where it would touch the slab from above (by covalent radii).", "doubts": ["Some of these results are doubtful; see the notes after them."], "energies_eV": {"barrier for hopping, in the easiest direction": {"r²SCAN+rVV10": 0.047, "rev-vdW-DF2": 0.015, "RPBE": 0.01}, "barrier for hopping, in any other direction": {"r²SCAN+rVV10": 0.378, "rev-vdW-DF2": 0.312, "RPBE": 0.266}, "adsorption energy": {"r²SCAN+rVV10": -2.849, "rev-vdW-DF2": -2.639, "RPBE": -2.196}}, "agreement_between_methods": ["The barrier for hopping spans 0.037 eV among these 3 methods, or 154% of their mean size.", "The adsorption energy spans 0.653 eV among these 3 methods, or 25% of their mean size.", "They agree on the sign of each energy that more than one of them gives."], "rates_per_second": {"about": "At 25, 100, 250 and 400 °C, for crossing one copy of that saddle from the site that its barrier counts from, by transition-state theory with no tunnelling or recrossing. Every method takes r²SCAN+rVV10's prefactors, which treat the adatom alone, on a held slab, as a quantum harmonic oscillator. The prefactors haven't been checked against measurements, and an error of 0.1 eV in a barrier changes a rate 49-fold at 25 °C and 5.6-fold at 400 °C.", "hopping, in the easiest direction": {"prefactor": "1.5e12, 1.5e12, 1.5e12, 1.5e12 (from vibrations of 1.0, 1.5 and 2.6 THz at the site, and 0.8 and 3.2 THz across the saddle)", "note": "The barrier is under 3 kT from 25 °C in r²SCAN+rVV10, rev-vdW-DF2 and RPBE. The motion is then no longer by separate hops, and the rate is only a scale.", "r²SCAN+rVV10": "2.4e11, 3.5e11, 5.3e11, 6.6e11", "rev-vdW-DF2": "8.3e11, 9.3e11, 1.1e12, 1.2e12", "RPBE": "1.0e12, 1.1e12, 1.2e12, 1.3e12", "fastest_over_slowest": "4.2, 3.2, 2.3, 1.9"}, "hopping, in any other direction": {"prefactor": "1.1e12, 1.1e12, 1.1e12, 1.1e12 (from vibrations of 1.0, 1.5 and 2.6 THz at the site, and 1.4 and 2.4 THz across the saddle)", "r²SCAN+rVV10": "4.5e5, 8.6e6, 2.5e8, 1.6e9", "rev-vdW-DF2": "5.8e6, 6.7e7, 1.1e9, 5.1e9", "RPBE": "3.5e7, 2.8e8, 3.0e9, 1.1e10", "fastest_over_slowest": "78, 33, 12, 6.9"}}, "routes_in_r²SCAN+rVV10": {"barrier for hopping, in the easiest direction": "The route runs along [001]. On the corrected potential the route has 2 moves, of 1.6 and 1.3 Å, and advances by (2.9, 0.0) Å.", "barrier for hopping, in any other direction": "The route runs across [001]. On the corrected potential the route has 1 move, of 4.0 Å, and advances by (0.0, -4.0) Å."}, "sites_and_saddles_in_r²SCAN+rVV10": {"lowest site": {"nearest_neighbours_A": "1 Ni at 2.70, 1 Ni at 2.71, 2 Al at 3.08", "height_over_the_clean_slab's_outermost_atom_A": 2.19, "most_displaced_atom_of_the_slab": "Al, by 0.10 Å", "adatom's_Bader_charge_e": 0.3, "adatom's_Hirshfeld_moment_muB": 0.0, "change_in_the_work_function_eV": -0.22, "atoms_around_the_adatom_A": "In 0.00 0.00 0.00; Ni 1.41 0.00 -2.31; Ni -1.41 0.00 -2.31; Al 0.00 -2.08 -2.27; Al 0.00 2.08 -2.27; Al 2.84 2.02 -2.19; Al 2.84 -2.02 -2.19; Al -2.85 2.02 -2.19; Al -2.85 -2.02 -2.19"}, "saddle of the hop in the easiest direction": {"energy_over_the_lowest_site_eV": 0.047, "nearest_neighbours_A": "1 Ni at 2.54", "height_over_the_clean_slab's_outermost_atom_A": 2.4, "most_displaced_atom_of_the_slab": "Ni, by 0.06 Å", "adatom's_Bader_charge_e": 0.36, "adatom's_Hirshfeld_moment_muB": 0.0, "change_in_the_work_function_eV": -0.34, "adatom's_rough_share_of_the_motion_along_the_path": 0.99, "atoms_around_the_adatom_A": "In 0.00 0.00 0.00; Ni 0.12 -0.01 -2.53; Al -1.31 2.04 -2.43; Al -1.31 -2.05 -2.43; Al 1.55 2.03 -2.42; Al 1.55 -2.04 -2.42; Ni -2.72 -0.01 -2.57; Ni 2.97 -0.01 -2.57"}, "saddle of the hop in another direction": {"energy_over_the_lowest_site_eV": 0.378, "nearest_neighbours_A": "1 Al at 2.89, 1 Al at 2.90, 2 Ni at 3.21", "height_over_the_clean_slab's_outermost_atom_A": 2.38, "most_displaced_atom_of_the_slab": "Al, by 0.12 Å", "adatom's_Bader_charge_e": 0.26, "adatom's_Hirshfeld_moment_muB": 0.0, "change_in_the_work_function_eV": -0.36, "adatom's_rough_share_of_the_motion_along_the_path": 0.97, "atoms_around_the_adatom_A": "In 0.00 0.00 0.00; Al 1.49 0.00 -2.48; Al -1.50 0.00 -2.48; Ni -0.01 -1.99 -2.52; Ni -0.01 1.99 -2.52; Ni 2.87 -2.03 -2.56; Ni 2.87 2.04 -2.56; Ni -2.88 -2.03 -2.56; Ni -2.88 2.04 -2.56"}}, "in_the_other_searches": {"RPBE": {"lowest site": {"nearest_neighbours_A": "1 Ni at 2.64", "size_of_the_adatom's_moment_muB": 0.0}, "saddle of the easiest hop": {"nearest_neighbours_A": "1 Ni at 2.70", "size_of_the_adatom's_moment_muB": 0.0}}}, "clean_surface": {"work_function_eV": {"r²SCAN+rVV10": 4.87, "rev-vdW-DF2": 4.87, "RPBE": 4.61}, "top_layer's_d_band_centre_from_the_Fermi_level_eV": {"r²SCAN+rVV10": {"Ni": -1.64}}}, "free_atom": {"moment_muB": {"r²SCAN+rVV10": 1.0, "rev-vdW-DF2": 1.0, "RPBE": 1.0}}, "notes_on_the_results": {"doubts": ["The separate search in RPBE gave a lower barrier for hopping in any other direction. Its saddle isn't quite r²SCAN+rVV10's, so the difference may be a missed path's, and not the functional's."]}, "run_times": ["r²SCAN+rVV10 relaxation of a clean slab (64 atoms): 407 s on 16 vCPUs (AMD EPYC).", "search for sites and paths on the learned potential PET-OMat-S v1.0.0 (65 atoms): 92 s on 8 vCPUs (AMD EPYC).", "r²SCAN+rVV10 single points that steer the search in the DFT code, 3 runs (65 atoms): 13 to 15 s each on one H100.", "search for sites and paths on the learned potential PET-OMat-S v1.0.0, corrected to the DFT points so far, 5 runs (65 atoms): 81 to 181 s each on 8 vCPUs (AMD EPYC, Intel Xeon).", "r²SCAN+rVV10 points that settle a minimum, and its search for lower states, in the DFT code, 2 runs (65 atoms): 42 to 45 s each on one H100.", "r²SCAN+rVV10 points that settle a saddle, and its search for lower states, in the DFT code, 2 runs (65 atoms): 35 to 42 s each on one H100.", "r²SCAN+rVV10 single point of a clean slab, with the search for lower states, in the DFT code (64 atoms): 502 s on 16 vCPUs (AMD EPYC).", "r²SCAN+rVV10 states of a free atom in the DFT code (1 atoms): 201 s on 8 vCPUs (AMD EPYC).", "r²SCAN+rVV10 single points for the adatom's vibrations in the DFT code, 3 runs (65 atoms): 18 to 25 s each on one H100.", "rev-vdW-DF2 relaxation of a clean slab, 2 runs (64 atoms): 36 to 160 s each on 16 vCPUs (AMD EPYC).", "rev-vdW-DF2 single point of a clean slab, with the search for lower states, in the DFT code (64 atoms): 246 s on 16 vCPUs (Intel Xeon).", "rev-vdW-DF2 states of a free atom in the DFT code (1 atoms): 131 s on 8 vCPUs (AMD EPYC).", "rev-vdW-DF2 points that settle a minimum, and its search for lower states, in the DFT code, 2 runs (65 atoms): 31 to 38 s each on one H100.", "rev-vdW-DF2 points that settle a saddle, and its search for lower states, in the DFT code, 2 runs (65 atoms): 25 s each on one H100.", "RPBE relaxation of a clean slab, 2 runs (64 atoms): 27 to 177 s each on 16 vCPUs (AMD EPYC).", "RPBE single point of a clean slab, with the search for lower states, in the DFT code (64 atoms): 148 s on 16 vCPUs (AMD EPYC).", "RPBE states of a free atom in the DFT code (1 atoms): 86 s on 8 vCPUs (AMD EPYC).", "RPBE points that settle a minimum, and its search for lower states, in the DFT code, 2 runs (65 atoms): 26 to 30 s each on one H100.", "RPBE points that settle a saddle, and its search for lower states, in the DFT code, 2 runs (65 atoms): 37 to 56 s each on one H100.", "RPBE single points that steer the search in the DFT code (65 atoms): 28 s on one H100."]}